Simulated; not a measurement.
{"material": "amorphous Hf₉₅La₅ oxide", "family": "amorphous high-κ oxides", "design": {"base": "Hf", "second": "La", "second_percent": 5, "third": null, "third_percent": 0, "fourth": null, "fourth_percent": 0, "nitrogen": 0}, "nominal_atomic_percent": {"Hf": 31.93, "La": 1.68, "O": 66.39}, "method": "One cell of this glass, which learned potentials quenched from the melt and DFT then relaxed. One cell's values scatter about the glass's. Springs kept the hot anions from pairing. So fast a quench leaves more disorder than a real glass has, and the composition may really crystallise or unmix. VASP then calculated the cells in r²SCAN+rVV10 at one k-point, without spin. A cell counts as relaxed if no force is over 0.15 eV/Å. A learned potential proposes how the ions follow a strain or a field, and directions in which it slides are pinned. That can leave one cell's modulus a fifth too high. The moduli are Voigt's averages, an upper bound. Neighbours are counted within 1.32 times the cation's usual distance to its three nearest anions, and their means are over the cations. The mean bond length averages each kind of bond's median. The formation energy is from the elements' crystals and molecules, whose runs had their own cutoff and k-meshes, with no correction. The electrons' responses are plain r²SCAN's. The spectrum is of independent electrons on a finer mesh, with the empty bands raised by HSE06's shift. Tauc's line is fitted where α is 30,000 to 200,000 per cm, and no gap is given where it ends well below the cells' lowest transitions. The index is at 633 nm, from ε∞ in a finite field, with that spectrum's dispersion.", "check_against_measurements": {"summary": "Against measurements on dense films and bulk glasses of oxides and oxynitrides, this method's mean error, and its root-mean-square error in a change, were: density 1% low and 5% (45 cases); Young's modulus 18% low and 21% (29 cases); index 1% high and 3% (34 cases); dielectric constant κ 3% low and 37% (76 cases); Tauc gap 13% low and 23% (31 cases, and 1 with no value). Over amorphous materials of all sorts, they were 1% high and 2% for 50 bond lengths, and 1% high and 13% for 53 coordination numbers. No formation energy or thermal conductivity was compared.", "properties": {"density": {"bar": "met", "least_change_taken_as_resolved": "12%"}, "Young's modulus": {"bar": "missed, with an error in a change of 21% (23% among films), against a bar of 11% and 64% for predicting no change", "least_change_taken_as_resolved": "26%"}, "refractive index": {"bar": "missed, with an error in a change of 4.1% among films, against a bar of 3.5% and 19% for predicting no change", "least_change_taken_as_resolved": "7%"}, "dielectric constant κ": {"bar": "missed, with an error in a change of 37% (45% among films), against a bar of 15% and 90% for predicting no change", "least_change_taken_as_resolved": "57%"}, "Tauc gap": {"bar": "missed, with an error in a change of 23%, against a bar of 9% and 39% for predicting no change", "least_change_taken_as_resolved": "26%"}, "mean bond length": {"bar": "missed, with an error in a change of 2.7% among films, against a bar of 2% and 22% for predicting no change", "least_change_taken_as_resolved": "4%"}, "mean coordination number": {"bar": "missed, with an error in a change of 13% (15% among films), against a bar of 10% and 69% for predicting no change", "least_change_taken_as_resolved": "17%"}}}, "atoms_in_the_cell": {"Hf": 32, "La": 2, "O": 67}, "density_g_per_cm3": 9.46, "youngs_modulus_gpa": 134.83, "mean_coordination": 6.676, "mean_bond_length_angstrom": 2.141, "formation_energy_ev_per_atom": -3.722, "static_dielectric_constant": 18.914, "refractive_index": 2.108, "tauc_gap_ev": 5.222, "bulk_modulus_gpa": 115.267, "shear_modulus_gpa": 51.657, "electronic_dielectric_constant": 4.313, "hse06_gap_between_levels_at_gamma_ev": 5.113, "failures": [], "structure_from_the_learned_potential": {"cubic_cell_side_angstrom": 10.876, "positions_angstrom": {"Hf": [[3.471, 6.487, 10.213], [10.798, 6.762, 2.952], [2.52, 8.673, 2.47], [8.612, 2.349, 4.555], [2.866, 5.717, 4.996], [8.47, 3.209, 8.127], [0.508, 1.312, 5.997], [4.156, 3.53, 1.406], [6.154, 4.62, 10.334], [8.133, 9.328, 10.485], [2.053, 0.966, 0.95], [9.956, 9.131, 6.076], [1.12, 6.421, 7.893], [10.712, 10.604, 3.028], [5.959, 1.3, 5.931], [7.867, 4.374, 2.329], [1.586, 3.241, 3.368], [5.708, 8.165, 8.603], [2.809, 9.905, 9.429], [7.514, 10.101, 3.534], [8.208, 6.502, 7.769], [9.344, 5.871, 0.146], [4.179, 0.169, 3.645], [6.145, 1.085, 9.071], [6.046, 5.003, 5.465], [10.271, 4.974, 5.519], [5.423, 10.621, 0.904], [8.96, 1.651, 0.715], [0.662, 8.046, 10.82], [2.32, 9.098, 6.275], [5.294, 8.316, 5.44], [0.002, 0.639, 8.986]], "La": [[5.856, 7.094, 2.19], [3.036, 3.145, 7.969]], "O": [[4.458, 5.525, 0.89], [6.686, 3.006, 5.156], [6.443, 5.217, 3.521], [0.586, 4.86, 3.749], [0.588, 9.671, 9.577], [2.175, 7.827, 9.203], [4.318, 1.649, 4.819], [9.154, 3.83, 0.749], [2.281, 9.8, 0.564], [8.501, 8.318, 6.997], [0.063, 1.1, 1.361], [5.657, 10.315, 5.075], [4.286, 3.447, 10.267], [1.875, 2.457, 5.136], [9.636, 2.306, 9.472], [9.0, 6.142, 2.294], [9.43, 9.464, 4.156], [7.45, 1.528, 7.495], [2.399, 5.247, 9.0], [0.291, 6.135, 1.05], [9.477, 8.059, 0.307], [2.052, 10.846, 2.887], [10.111, 6.867, 4.894], [10.71, 6.665, 9.512], [6.241, 6.986, 6.761], [3.277, 4.251, 3.341], [6.042, 0.373, 2.743], [2.242, 10.548, 7.588], [6.16, 3.531, 1.309], [7.638, 4.785, 6.78], [8.244, 2.34, 2.579], [10.149, 0.014, 7.17], [4.018, 1.269, 1.695], [9.317, 0.021, 10.246], [2.508, 7.349, 0.936], [7.559, 7.616, 9.374], [0.863, 10.235, 5.165], [8.893, 4.31, 4.17], [4.43, 9.26, 2.175], [8.25, 5.037, 9.308], [2.805, 7.106, 6.487], [1.357, 5.003, 6.299], [9.742, 2.893, 6.271], [5.256, 6.119, 9.223], [0.415, 8.712, 2.193], [4.455, 9.023, 7.233], [6.688, 9.949, 9.01], [4.428, 8.448, 10.091], [4.238, 4.528, 6.108], [4.655, 6.656, 4.505], [4.827, 1.555, 7.601], [0.598, 8.203, 6.936], [4.46, 0.244, 10.035], [2.087, 2.957, 1.43], [1.964, 7.109, 3.678], [3.434, 9.237, 4.551], [6.781, 8.29, 4.014], [6.815, 3.006, 9.344], [10.039, 5.695, 7.368], [8.873, 10.757, 2.088], [10.506, 1.542, 4.07], [7.232, 5.801, 0.713], [7.837, 0.562, 5.011], [1.886, 1.027, 9.866], [6.986, 0.872, 0.152], [0.965, 2.104, 7.748], [6.843, 9.127, 1.129]]}}, "structure_relaxed_by_dft": {"cubic_cell_side_angstrom": 10.742, "positions_angstrom": {"Hf": [[3.499, 6.447, 10.128], [10.384, 6.884, 3.235], [2.458, 8.521, 2.569], [8.361, 2.198, 4.473], [2.757, 5.573, 4.886], [8.596, 3.318, 8.078], [0.568, 1.325, 5.568], [4.093, 3.492, 1.839], [6.155, 4.46, 10.189], [8.116, 9.396, 10.444], [2.06, 1.081, 0.918], [9.716, 9.189, 5.925], [1.138, 6.238, 7.846], [10.628, 10.423, 2.818], [5.754, 1.371, 5.918], [7.739, 4.299, 2.325], [0.373, 3.785, 2.306], [5.805, 8.069, 8.601], [2.901, 9.815, 9.198], [7.515, 9.933, 3.238], [8.295, 6.473, 7.53], [9.21, 5.962, 0.205], [4.059, 0.188, 3.669], [6.035, 1.324, 9.128], [5.939, 5.037, 5.504], [10.414, 4.558, 5.418], [5.256, 10.256, 0.857], [8.756, 1.717, 0.515], [0.75, 8.103, 10.685], [2.128, 8.82, 6.123], [5.227, 8.31, 5.502], [0.164, 0.721, 8.66]], "La": [[5.772, 6.963, 2.276], [3.098, 3.124, 7.877]], "O": [[4.376, 5.15, 0.677], [6.554, 3.027, 4.975], [6.622, 5.286, 3.644], [0.857, 5.164, 3.782], [0.577, 9.63, 9.465], [2.215, 7.764, 9.1], [4.044, 1.75, 4.787], [9.363, 3.816, 0.96], [2.309, 9.743, 0.498], [8.256, 8.373, 6.837], [0.085, 1.418, 1.484], [5.303, 10.304, 5.27], [4.868, 3.016, 9.589], [0.879, 2.756, 4.22], [9.98, 2.478, 9.234], [8.72, 6.266, 2.318], [9.399, 8.944, 3.874], [7.204, 1.884, 7.474], [2.431, 5.155, 9.0], [0.204, 5.725, 1.457], [9.464, 8.025, 0.344], [2.011, 10.678, 2.793], [9.653, 6.409, 5.063], [10.709, 6.506, 9.564], [6.226, 6.907, 6.729], [3.67, 4.496, 3.397], [5.881, 0.227, 2.75], [2.058, 10.301, 7.438], [6.073, 3.462, 1.406], [7.536, 4.727, 6.741], [8.052, 2.164, 2.464], [10.008, 0.175, 6.902], [3.94, 1.31, 1.713], [9.225, 0.227, 9.889], [2.49, 7.179, 1.02], [7.728, 7.571, 9.255], [0.855, 10.036, 4.974], [9.31, 3.947, 3.704], [4.351, 9.025, 2.221], [8.144, 5.052, 9.211], [2.684, 6.923, 6.524], [1.49, 4.756, 6.333], [9.549, 2.781, 6.118], [5.297, 6.065, 9.165], [0.455, 8.563, 2.061], [4.35, 8.836, 7.377], [6.625, 9.887, 9.018], [4.546, 8.382, 10.175], [4.18, 4.457, 6.146], [4.576, 6.646, 4.559], [4.673, 1.332, 7.556], [0.336, 8.014, 6.827], [4.392, 0.272, 9.952], [2.082, 3.176, 1.334], [1.713, 7.362, 4.05], [3.394, 9.117, 4.541], [6.634, 8.329, 4.018], [7.458, 2.769, 9.849], [10.001, 5.233, 7.396], [8.887, 10.449, 1.707], [9.844, 0.865, 4.162], [7.156, 5.636, 0.756], [7.536, 0.414, 4.911], [1.949, 1.132, 9.676], [6.89, 0.631, 0.265], [1.157, 2.047, 7.285], [6.822, 8.908, 1.252]]}}, "run_times": ["melt and quench on the learned potential PET-MAD-S 1.6 (with VASP's single points, to correct its pressure), 5 runs (101 atoms): 5,408 to 8,003 s each on 4 vCPUs (AMD EPYC, Intel Xeon).", "r²SCAN+rVV10 relaxation in VASP, 6 runs (99 to 101 atoms): 269 to 3,070 s each on 16 vCPUs (AMD EPYC, Intel Xeon).", "r²SCAN response to a field in VASP, 4 runs (101 atoms): 1,286 to 3,532 s each on 16 vCPUs (AMD EPYC, Intel Xeon).", "r²SCAN+rVV10 force constants in VASP, 4 runs (101 atoms): 771 to 1,307 s each on 16 vCPUs (AMD EPYC, Intel Xeon).", "r²SCAN+rVV10 elastic constants in VASP, with no result: 1,615 s on 16 vCPUs (AMD EPYC).", "HSE06 levels in VASP, 4 runs (101 atoms): 266 to 381 s each on 16 vCPUs (AMD EPYC, Intel Xeon).", "r²SCAN optical spectrum in VASP, 4 runs (101 atoms): 659 to 1,231 s each on 16 vCPUs (AMD EPYC, Intel Xeon).", "r²SCAN+rVV10 elastic constants in VASP, 5 runs (99 to 101 atoms): 896 to 2,340 s each on 16 vCPUs (AMD EPYC, Intel Xeon).", "melt and quench on the learned potential PET-MAD-S 1.6 (99 atoms): 3,084 s on 4 vCPUs (Intel Xeon)."]}